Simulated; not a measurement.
{"formula": "Mg2Mo3O8", "space_group": "P6_3mc", "property": "point defect", "of": {"defect": "Mo on Mg's site", "site": ["Mg", "2b", "1/3", "2/3", 0.3947]}, "method": {"name": "r²SCAN supercell at one k-point, searched from several starting structures in PBEsol, corrected for its size, and set against HSE06's band edges", "program": "VASP 6.6.1, with our DFT code for the band edges and the permittivity, and pydefect 0.10.1 for the correction"}, "notes": ["The remaining notes are on the crystal's structure and ground state.", "A real form can lie above another if it is made at high pressure or temperature. DFT can also misrank two forms, as r²SCAN puts rutile above anatase, and hcp Co above bcc."], "caution": "Some of these results are doubtful; see the notes after them.", "values": {"host_band_gap_eV": 1.9, "stable_charges": [3, 2, 1, 0], "further_charges_may_be_stable": true, "transition_levels": [{"charges": "+3/+2", "above_valence_band_eV": 0.42, "below_conduction_band_eV": 1.48}, {"charges": "+2/+1", "above_valence_band_eV": 0.7, "below_conduction_band_eV": 1.2}, {"charges": "+1/0", "above_valence_band_eV": 1.77, "below_conduction_band_eV": 0.13}], "formation_energy_with_fermi_level_at_valence_band_top_eV": {"+3": -1.73, "+2": -1.31, "+1": -0.6, "0": 1.17}, "formation_energy_with_fermi_level_in_mid_gap_eV": 0.35, "growth_for_these_energies": {"favours_the_defect": "most", "chemical_potentials_from_elements_at_0_K_eV": {"Mo": -0.49, "Mg": -3.03}, "in_equilibrium_with": ["solid MgO from the Materials Project", "solid MoO₂ from the Materials Project", "solid Mg₃Mo₃O₈ from our own calculations"]}, "opposite_growth": {"chemical_potentials_from_elements_at_0_K_eV": {"Mo": -0.98, "Mg": -3.27}, "in_equilibrium_with": ["solid MoO₂ from the Materials Project", "solid MgMoO₄ from the Materials Project"], "adds_to_formation_energy_eV": 0.24}, "unpaired_electrons": {"+3": 1, "+2": 2, "+1": 3, "0": 2}, "capture_of_a_carrier": {"charge_before": 2, "captures": "electron", "zero_phonon_line_eV": 1.2, "relaxation_energy_eV": 0.33, "mean_phonon_energy_meV": 57, "huang_rhys_factor": 5.8, "classical_barrier_to_nonradiative_capture_eV": 0.57, "emission_peak_if_radiative_eV": 0.87, "emission_width_at_300_K_eV": 0.36}}, "structure": {"cell": {"a": 5.752, "c": 10.338}, "sites": [["Mg", "2b", "1/3", "2/3", 0], ["Mg", "2b", "1/3", "2/3", 0.3947], ["Mo", "6c", 0.1826, 0.8174, 0.6799], ["O", "2a", 0, 0, 0.0836], ["O", "2b", "1/3", "2/3", 0.8172], ["O", "6c", 0.1688, 0.8312, 0.2729], ["O", "6c", 0.4836, 0.5164, 0.5492]], "relaxed_in": "r²SCAN", "starting_structure": "a calculated one from the Materials Project"}, "ground_state": {"method": "r²SCAN", "program": "our DFT code", "energy_above_hull_meV_per_atom": 59, "magnetic_order": "none"}, "notes_on_the_results": {"notes": ["Charges from +3 to 0 were calculated, in a supercell of 78 atoms whose images lie 10.0 Å apart. There, at one mean-value k-point, away from Γ, VASP relaxed 16 defect structures with PBEsol, and then, with r²SCAN, the best at each charge that the defect held. A relaxation stops, often at its first step in the second functional, once it is predicted to gain under 4 meV more in the first or 8 meV in the second, and that gain is counted. One that runs out of steps may have up to 50 meV left. The size correction (after Kumagai and Oba) uses a static permittivity of 7 to 21 by axis. Of two sites it is on the one that is lowest at a charge of +2, by 1.19 eV in PBEsol. Its other charges were started only there, and on another site its levels may differ.", "Aligned by the mean electrostatic potential, HSE06's valence-band top lies 0.53 eV below r²SCAN's, and its conduction-band bottom 0.33 eV above r²SCAN's, whose gap is 1.05 eV with the supercell's settings. Unless it is said below, a deep level stays put while those edges move, so its depth changes by that edge's shift.", "At a charge of 0 the electron has a wide orbital made of the band's own states, so that electron's energy is counted from the conduction-band bottom, and moves with it from r²SCAN to HSE06.", "At a charge of +2, with two unpaired electrons and 79% of the atoms' spin on one Mo, it has 6 O at 1.95 to 2.15 Å, where Mg had 6 O at 2.07 to 2.19 Å. At a charge of +1, with three unpaired electrons and 76% of the atoms' spin on one Mo, it has 6 O at 2.03 to 2.16 Å, where Mg had 6 O at 2.07 to 2.19 Å. At a charge of +3, with one unpaired electron and 73% of the atoms' spin on one Mo, it has 6 O at 1.85 to 2.10 Å, where Mg had 6 O at 2.07 to 2.19 Å. At a charge of 0, with two unpaired electrons and 72% of the atoms' spin on one Mo, it has 6 O at 2.01 to 2.17 Å, where Mg had 6 O at 2.07 to 2.19 Å.", "These energies put the crystal 2 meV per atom above its competing phases of other formulas, which is within the functional's error, so it is taken as level with them, which narrows the chemical potentials' range or fixes them.", "At a charge of +2 the defect can capture an electron from the conduction-band bottom, which frees 1.20 eV. The atoms then move, by 1.3 amu^½ Å in mass-weighted distance, and give 0.33 eV to phonons, so the emission peaks at 0.87 eV. Of that relaxation, 0.07 eV is the correction for the cell's size, mostly for the ions' polarisation beyond it. The motion and its forces are only those within the cell. By the forces that set off that motion, the phonons' mean energy is 57 meV, and so the Huang–Rhys factor is 5.8. That makes the band 0.32 eV wide at half its height in the cold, and 0.36 eV at 300 K. The two states' parabolas cross 0.57 eV up, which is the classical barrier to capture without light. Any error in HSE06's gap passes into these energies. Stiff modes rule the phonons' mean energy, so the Huang–Rhys factor is a lower bound. The electron is taken from its band's edge, though by this method it first traps itself in this crystal, by 0.31 eV, which would lower the zero-phonon line by as much. In our tests in GaN, this method's emission peaks were 0.15 to 0.9 eV too low.", "Where Mo has a partly filled d or f shell, its levels are less sure, since r²SCAN misplaces such a shell. No run was made at a negative charge, since the search stops where PBEsol shows no level of the defect's own for more electrons, so such a state isn't ruled out.", "O₂ is taken as no richer than at 1000 K and 1 bar, and all else is at 0 K. With the Fermi level less than 0.65 eV above the valence-band top its energy is below zero, so it would form until it had pushed the Fermi level back.", "The level (+3/+2) lies inside r²SCAN's own valence band, and would leave the gap if it moved with that edge to HSE06's. By this method, the last hole at a charge of +3 is bound hardly more deeply, if at all, than one that traps itself in the perfect crystal, which gains 0.42 eV with its self-interaction avoided. So it may belong or pass to the host, and that charge may not be stable. Each charge's spin was chosen at a k-point that splits degenerate levels, and in PBEsol unless another came close there, so a higher one may be the true one. Only the nearest neighbours are listed, so longer bonds may be left out.", "The remaining notes are on the crystal's structure and ground state.", "The crystal lies 59 meV per atom above another structure of this formula, one from our own calculations in space group P6_3mc too but with its atoms arranged differently.", "At its size, the gap in r²SCAN is typically 20 to 40% too narrow, by our tests, and can be under half the real one."], "on_the_method": {"known_error": "This sort of defect wasn't checked systematically, but donors' levels deeper than 0.1 eV were 0.4 eV from measured ones on average, and anion vacancies' 0.6 eV; formation energies were 0.5 eV off for Schottky and Frenkel pairs, nearly all in halides, and a like calculation of neutral oxygen vacancies was 0.8 eV off."}}, "run_times": {"this_property": ["Our DFT code, r²SCAN single point (26 atoms, 48 k-points): 7 s on 4 vCPUs (AMD EPYC).", "Our DFT code, HSE06 single point with band energies (26 atoms, 75 k-points, bands at 2 k-points): 2.0 min on 16 vCPUs (AMD EPYC).", "Our DFT code, r²SCAN single point with band energies (26 atoms, 75 k-points, bands at 4 k-points): 11 s on 4 vCPUs (AMD EPYC).", "Our DFT code, r²SCAN DFPT Γ-point phonons, permittivity and Born charges with their ground state (26 atoms, 108 k-points, further k-points of its own for the field's response): 1.9 min on 16 vCPUs (AMD EPYC).", "pydefect, finite-size charge corrections, 15 runs: 2 to 5 s each on 4 vCPUs (AMD EPYC), summing to 44 s.", "Its runs, timed or not, include those on the perfect crystal, and any on an element, but not those behind its hull of competing phases."]}}